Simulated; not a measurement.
{"formula": "Si", "space_group": "P6_3/mmc", "property": "point defect", "of": {"defect": "Si vacancy"}, "method": {"name": "DD-RSH-CAM supercell at one k-point, with the atoms held where r²SCAN left them after a search in PBEsol, and corrected for its size", "program": "VASP 6.6.1, with our DFT code for the band gap and the permittivities, and pydefect 0.10.1 for the correction", "known_error": "This sort of defect wasn't checked systematically, but donors' levels deeper than 0.1 eV were 0.4 eV from measured ones on average, and anion vacancies' 0.2 eV."}, "notes": ["In silicon so small a cell misses the pairing of the vacancy's bonds, so +1 comes out stable, which it isn't, and in r²SCAN the levels were 0.4 eV off.", "Charges from +2 to −4 were calculated, in a supercell of 48 atoms whose images lie 9.9 Å apart. There, at one mean-value k-point, away from Γ, VASP relaxed 25 defect structures with PBEsol, and then, with r²SCAN, the best at each charge that the defect held. A relaxation stops, often at its first step in the second functional, once it is predicted to gain under 4 meV more in the first or 8 meV in the second, and that gain is counted. One that runs out of steps may have up to 50 meV left. The size correction (after Kumagai and Oba) uses a static permittivity of 11.4 to 12.3 by axis.", "VASP then ran DD-RSH-CAM on four of the defect's structures and on the perfect cell, with the atoms held. Those are the states that were stable in r²SCAN or might become so, and the hybrid hasn't tested any other charge. The valence-band top is the perfect cell's highest level, moved by r²SCAN's step from its k-point to the true top, and the gap of 0.9 eV is DD-RSH-CAM's by our DFT code. DD-RSH-CAM's share of exact exchange falls from 100% at short range to 8% at long range, which is the inverse of the crystal's electronic permittivity, and is half way between at 0.4 Å.", "Only the nearest neighbours are listed, so longer bonds may be left out."], "caution": "Some of these results are doubtful; see the notes after them.", "structure": {"cell": {"a": 3.833, "c": 6.341}, "sites": [["Si", "4f", "1/3", "2/3", 0.0631]], "relaxed_in": "r²SCAN", "starting_structure": "a calculated one from the Materials Project"}, "values": {"host_band_gap_eV": 0.91, "stable_charges": [0, -1, -2], "transition_levels": [{"charges": "0/-1", "above_valence_band_eV": 0.42, "below_conduction_band_eV": 0.49}, {"charges": "-1/-2", "above_valence_band_eV": 0.7, "below_conduction_band_eV": 0.21}]}, "ground_state": {"method": "r²SCAN", "program": "our DFT code", "energy_above_hull_meV_per_atom": 13, "magnetic_order": "none"}, "notes_on_the_results": {"notes": ["As the Fermi level rises through the gap, the defect's charge goes from 0 to −1, then −2. (0/−1) lies 0.42 eV above the valence-band top and 0.49 eV below the conduction-band bottom. (−1/−2) lies 0.70 eV above the valence-band top and 0.21 eV below the conduction-band bottom. No positive state was found to be stable in the gap (though the crossing (+1/0) lies only 0.01 eV inside the valence band).", "Counting from the valence-band top, the study from r²SCAN's energies, in HSE06's gap of 1.0 eV, has (0/−1) at 0.47 eV; (−1/−2) at 0.78 eV. That puts (0/−1) 0.50 eV and (−1/−2) 0.20 eV below HSE06's conduction-band bottom.", "At a charge of 0, its 4 nearest Si (at first 2.36 Å away) move about 0.25 Å inwards. At a charge of −1, with one unpaired electron and 50% of the atoms' spin on two Si, its 4 nearest Si (at first 2.36 Å away) move by 0.2 to 0.6 Å inwards. At a charge of −2, one Si atom nearby moves 1.1 Å, to lie between two empty sites, and then has 6 Si at 2.62 to 2.81 Å.", "That near the conduction-band bottom, and at so high a charge, (−1/−2) may not lie in the gap at all, given the error of the correction for the cell's size.", "The remaining notes are on the crystal's structure and ground state.", "Another structure of this formula, a measured one (COD 4104917) in space group Fd-3m, lies 13 meV per atom below the crystal.", "At its size, the gap in r²SCAN is typically 20 to 40% too narrow, by our tests, and can be under half the real one."]}, "run_times": {"this_property": ["Our DFT code, r²SCAN DFPT permittivity and Born charges with their ground state (4 atoms, 320 k-points, 1,568-point k-mesh for the density and further k-points of its own for the field's response): 56 s on 4 vCPUs (AMD EPYC).", "Our DFT code, RPA@r²SCAN dielectric matrix at one q-point with its ground state (4 atoms, 2×2×2 k-mesh, 724 empty bands, 150 eV screening cutoff): 6 s on 4 vCPUs (AMD EPYC).", "Our DFT code, DD-RSH-CAM single point (4 atoms, 245 k-points): 8 s on 16 vCPUs (AMD EPYC).", "Our DFT code, DD-RSH-CAM's screened stand-in single point with band energies (4 atoms, 245 k-points, bands at 2 k-points): 14 s on 16 vCPUs (AMD EPYC).", "Our DFT code, r²SCAN single point (4 atoms, 144 k-points): 10 s on 4 vCPUs (Intel Xeon).", "Our DFT code, HSE06 single point with band energies (4 atoms, 245 k-points, bands at 2 k-points): 12 s on 16 vCPUs (AMD EPYC).", "Our DFT code, r²SCAN single point with band energies (4 atoms, 320 k-points, bands at 4 k-points): 13 s on 4 vCPUs (Intel Xeon).", "Our DFT code, r²SCAN DFPT Γ-point phonons, permittivity and Born charges with their ground state (4 atoms, 320 k-points, 1,568-point k-mesh for the density and further k-points of its own for the field's response): 2.9 min on 4 vCPUs (Intel Xeon).", "pydefect, finite-size charge corrections, 29 runs: 1 to 3 s each on 4 vCPUs, summing to 57 s.", "Its runs, timed or not, include those on the perfect crystal, and the semilocal search for the defect's structures."]}}